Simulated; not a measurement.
{"formula": "PbGa2S4", "space_group": "Fddd", "property": "refractive index and optical absorption", "method": {"name": "r²SCAN by independent particles, moved to HSE06's gap, without excitons, local fields, phonons or spin–orbit coupling", "program": "dft", "known_error": "In our tests on 54 crystals with direct gaps over 1.2 eV, it missed the refractive index measured below the gap by 3% on average, while Abbe numbers were about a quarter too high, and absorption near the edge was often only half the measured."}, "notes": ["If p, d or f levels of Pb form a band edge, spin–orbit coupling mixes them, which can brighten a weak or forbidden transition, though not one that parity forbids, and can shrink the spread between polarisations.", "The onsets share the error of HSE06's gap. In our tests on 56 compounds of Tl, Pb or Bi, HSE06 without spin–orbit coupling missed the measured gap by 0.5 eV on average, and was usually too wide.", "Coordinates of k are in the reciprocal axes of the conventional cell.", "The remaining notes are on the crystal's structure and ground state.", "The gap in r²SCAN is typically 20 to 30% too narrow, by our tests.", "With spin–orbit coupling a gap in r²SCAN is usually too narrow, so it needn't be nearer the real one than the gap without."], "caution": "Some of these results are doubtful; see the notes after them.", "values": {"refractive_index_at_long_wavelengths": 2.55, "electronic_permittivity": 6.51, "refractive_index_at_589_nm": 2.72, "refractive_index_at_589_nm_by_polarisation": {"along a": 2.7, "along b": 2.77, "along c": 2.68}, "birefringence_at_long_wavelengths": 0.072, "birefringence_at_589_nm": 0.086, "abbe_number": 12, "onset_of_direct_absorption_at_1_per_μm_eV": 3.4, "onset_above_band_gap_eV": 0.17, "onset_of_direct_absorption_at_10_per_μm_eV": 3.72, "direct_absorption_at_589_nm_per_μm": 0, "efficiency_of_an_ideal_solar_cell_0.5_μm_thick_by_direct_absorption_percent": 1.6}, "structure": {"origin_choice": 2, "cell": {"a": 12.223, "b": 20.526, "c": 20.923}, "sites": [["Pb", "8a", 0.125, 0.125, 0.125], ["Pb", "8b", 0.125, 0.125, 0.625], ["Pb", "16g", 0.125, 0.125, 0.3728], ["Ga", "32h", 0.0858, 0.3039, 0.2499], ["Ga", "32h", 0.1236, 0.2626, 0.7504], ["S", "32h", 0.0008, -0.0001, 0.9176], ["S", "32h", 0.001, 0.2503, 0.6679], ["S", "32h", 0.005, 0.3449, 0.4992], ["S", "32h", 0.0152, 0.0778, 0.7509]], "relaxed_in": "r²SCAN", "starting_structure": "a calculated one from the Materials Project"}, "ground_state": {"method": "r²SCAN", "program": "dft", "energy_above_hull_meV_per_atom": 0, "magnetic_order": "none"}, "notes_on_the_results": {"notes": ["Every transition is moved up by 0.48 eV, which makes the least direct gap 3.32 eV, as in HSE06. The band gap in HSE06 is 3.24 eV, and without phonons nothing is absorbed between the two.", "The transition across r²SCAN's least direct gap, at a point near k = (0.54, 0.61, 0), is forbidden or nearly so: its Kane energy 2|p|²/m is under 0.01 eV. The first transition at that point whose mean Kane energy is 1 eV or more lies 0.13 eV higher.", "Some polarisation reaches 1 per μm at 3.38 eV, and at 3.57 eV all of them do, a spread of 0.19 eV. By axis, it is first reached at 3.57 eV along a, 3.50 eV along b and 3.38 eV along c.", "Up to 10 eV, the mean ε₂, smoothed by 0.1 eV, has a peak of 11 at 5.4 eV.", "Spin–orbit coupling, which is left out, narrows the least direct gap by 0.56 eV, and may move the onsets by as much. A solar cell's efficiency could be far from this one.", "The remaining notes are on the crystal's structure and ground state.", "Learned potentials relaxed some other structures of this formula and put them higher, and DFT didn't calculate them, so one may still be lower.", "The ground state's band edges weren't searched for again with spin–orbit coupling, so its gap with that may be too wide."]}, "run_times": {"this_property": ["HSE06 single point with band energies (56 atoms, 4 k-points, bands at 7 k-points): 2.5 min on 32 vCPUs (Intel Xeon).", "r²SCAN single point with independent-particle optics (56 atoms, 16 k-points, 8-point k-mesh for the optics, 497 bands, k·p interpolation between the k-points): 2.5 min on 16 vCPUs (Intel Xeon).", "r²SCAN single point with independent-particle optics (56 atoms, 16 k-points, 1 k-point for the optics, 107 empty bands): 35 s on 16 vCPUs (AMD EPYC).", "Together these used 2.1 vCPU-hours."]}}